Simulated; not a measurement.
{"material": "amorphous Ge₃₄Sb₃₁Te₃₅", "nominal_atomic_percent": {"Ge": 34.0, "Sb": 31.0, "Te": 35.0}, "how_its_cells_were_made": "A learned potential (a NEP) cooled 6 melts of about 100 atoms (starting temperature 1200 K) at 0.7 K/ps, under 0.3 GPa, and another, PET-MAD, annealed them. VASP, in r²SCAN+rVV10 without spin, then relaxed each glass's atoms and volume at 0 K. The melts were cooled under a load, which was chosen to bring six trial glasses near their measured densities. So fast a quench leaves more disorder than a real glass has, and the composition may really crystallise or unmix.", "cell": "Number 4 of 6. One cell's values scatter about the glass's.", "atoms_in_the_cell": {"Ge": 35, "Sb": 32, "Te": 36}, "structure": {"method": "A learned potential's quench, last relaxed in r²SCAN+rVV10 by our DFT code.", "cubic_cell_side_angstrom": 14.766, "positions_angstrom": {"Ge": [[7.37, 4.39, 4.01], [12.54, 11.71, 7.05], [1.33, 12.75, 4.61], [1.4, 11.23, 6.53], [8.84, 14.53, 5.8], [14.27, 3.4, 0.0], [14.42, 1.23, 11.05], [6.57, 5.77, 10.07], [10.35, 12.29, 1.47], [13.83, 1.28, 13.53], [7.94, 0.36, 3.53], [1.89, 0.07, 11.41], [9.16, 12.79, 14.14], [14.36, 7.15, 10.57], [14.07, 14.09, 4.55], [8.84, 12.05, 5.72], [4.77, 6.36, 7.08], [14.71, 6.04, 14.69], [3.11, 9.55, 5.87], [12.62, 9.69, 13.18], [6.51, 7.9, 1.17], [1.36, 8.79, 11.47], [13.63, 0.28, 2.33], [10.75, 8.44, 11.96], [11.52, 0.53, 13.82], [10.9, 1.08, 6.69], [7.72, 10.93, 13.45], [5.14, 12.36, 4.61], [13.03, 3.83, 8.22], [1.99, 3.11, 14.28], [13.38, 0.43, 6.64], [11.36, 14.6, 1.47], [5.39, 1.87, 1.08], [2.06, 11.04, 10.53], [1.29, 12.52, 8.64]], "Sb": [[6.56, 8.65, 3.84], [13.22, 8.84, 2.74], [9.09, 13.34, 10.32], [7.55, 6.43, 7.68], [0.43, 5.38, 8.75], [8.91, 10.73, 3.27], [8.0, 5.27, 1.39], [13.52, 13.58, 8.77], [10.16, 1.67, 2.91], [9.53, 2.13, 13.17], [10.23, 3.53, 0.77], [4.08, 8.35, 12.08], [7.34, 3.64, 7.08], [11.98, 3.04, 10.61], [11.66, 5.02, 3.38], [6.42, 12.04, 6.96], [6.54, 13.08, 2.39], [7.67, 0.28, 14.29], [13.48, 5.31, 12.32], [12.2, 8.44, 9.65], [4.04, 5.99, 1.04], [1.29, 5.48, 4.3], [4.79, 10.77, 10.65], [5.3, 12.13, 13.14], [6.65, 14.33, 11.72], [0.84, 3.72, 11.1], [3.86, 3.09, 9.52], [11.1, 13.08, 12.41], [7.08, 6.79, 12.54], [10.98, 9.17, 4.56], [4.0, 10.17, 3.42], [9.88, 6.04, 12.65]], "Te": [[14.09, 2.86, 2.59], [6.93, 0.04, 7.55], [8.72, 10.03, 11.17], [3.9, 5.97, 9.82], [6.37, 4.34, 13.94], [3.16, 3.33, 1.92], [1.98, 7.23, 6.48], [13.21, 10.82, 10.85], [6.69, 3.1, 10.11], [0.42, 14.38, 0.38], [12.09, 6.81, 1.11], [2.54, 5.55, 13.4], [8.78, 9.11, 0.28], [13.46, 6.56, 4.94], [3.64, 1.57, 12.8], [4.19, 14.26, 1.38], [14.12, 9.63, 6.86], [0.32, 9.0, 13.9], [3.4, 14.21, 5.25], [12.13, 12.38, 4.53], [10.14, 5.22, 9.96], [9.53, 6.74, 4.29], [3.1, 14.38, 9.1], [5.96, 2.05, 3.75], [4.43, 3.37, 6.72], [10.95, 3.73, 6.48], [12.62, 11.12, 0.69], [1.81, 7.39, 2.34], [1.54, 12.51, 12.62], [0.12, 2.5, 6.87], [10.14, 10.95, 7.72], [4.28, 9.33, 0.05], [1.35, 11.53, 2.39], [10.06, 1.16, 9.25], [4.92, 9.1, 7.65], [5.25, 6.07, 4.19]]}}, "density": {"method": "The volume that VASP's r²SCAN+rVV10 gave after the learned potential's quench.", "known_error": "It was about 4% under the measured density in 32 chalcogenide glasses and films.", "g_per_cm3": 5.69}, "thermal_conductivity": {"method": "Calculated by the harmonic theory of Allen and Feldman, in r²SCAN+rVV10 without spin, by our plane-wave PAW DFT code. That relaxed the cell's atoms again at its volume, to 0.003 eV/Å, and found its force constants by perturbation theory, at 300 eV and Γ. They were interpolated to 4×4×4 wavevectors. The long-ranged forces of the Born charges are left out in this cell, where the filled and empty levels at that k-point, which may be a defect's, lie within 0.5 eV, and the levels there are smeared by 0.05 eV. A mode's diffusivity sums its couplings to the others by the heat flux, and we gave that sum's delta function a Gaussian's standard deviation of 0.31 meV, which is four spacings of the lower half of the modes. The modes have Bose–Einstein statistics, and the structure is frozen at every temperature. Anharmonicity, the long free paths of sound waves, any electrons' heat and a film's interfaces are left out.", "known_error": "It usually reads low, and it failed its check on changes. For about 35 chalcogenide glasses and films at room temperature, it gave a median of about 0.75 of the measured value, and 0.6 to 1.15 for eight in ten. Most bulk selenides read about 0.7, as did Ge₂Sb₂Te₅, the best-measured film, while one laboratory's films and two Te-rich glasses mostly read high. It followed the changes among bulk Ge–Ga–Se glasses, but among like tellurides it did worse than assuming none. Other temperatures are unchecked, and many such glasses soften or crystallise below 600 K.", "at_300_k_w_per_m_k": 0.16, "along_x_y_and_z_at_300_k_w_per_m_k": [0.158, 0.168, 0.153], "by_temperature_w_per_m_k": {"100 K": 0.149, "150 K": 0.155, "200 K": 0.158, "250 K": 0.159, "300 K": 0.16, "400 K": 0.16, "500 K": 0.161, "600 K": 0.161}}, "run_times": ["r²SCAN+rVV10 relaxation, perturbation theory and Allen–Feldman sums in our DFT code (103 atoms): 2,903 s on 16 vCPUs (AMD EPYC)."]}